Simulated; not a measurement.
{"formula": "Co8RhS8", "space_group": "Fm-3m", "property": "dilute substitutional solute", "of": {"solute": "Si"}, "method": {"name": "r²SCAN supercell, relaxed in a fixed cell and corrected for its strain", "program": "dft", "known_error": "In pure non-magnetic metals, plain r²SCAN missed 22 measured heats of solution by 0.13 eV on average and up to 0.5, 32 changes of volume by 0.6 Å³ and up to 3.8, with transition metals' the worst, and 18 bindings with a vacancy by 0.07 eV and up to 0.2, and all three heats at saturation were 0.3 to 0.7 eV too high; no compound was checked; no magnet was checked in this functional."}, "notes": ["One atom of Si took the place of one of S or Co or Rh in an antiferromagnetic supercell of 68 atoms that repeats every 9.8 Å, and the atoms were relaxed in the fixed cell. Each of five unlike sites was calculated.", "An element's sites are numbered in the order in which the structure lists them.", "The remaining notes are on the crystal's structure and ground state.", "r²SCAN puts the magnetic metals Cr, Fe and Co too low in energy beside many of their compounds, so this crystal's energy above the hull may be too high."], "caution": "Some of these results are doubtful; see the notes after them.", "values": {"heat_of_solution_from_its_element_eV": null, "heat_of_solution_at_saturation_eV": null, "change_of_volume_Å3_per_solute_atom": null}, "structure": {"cell": {"a": 9.83}, "sites": [["Co", "32f", 0.3739, 0.3739, 0.3739], ["Rh", "4a", 0, 0, 0], ["S", "8c", 0.25, 0.25, 0.25], ["S", "24e", 0.2438, 0, 0]], "relaxed_in": "r²SCAN", "starting_structure": "a calculated one from the Materials Project"}, "ground_state": {"method": "r²SCAN", "program": "dft", "energy_above_hull_meV_per_atom": 12, "magnetic_order": "antiferromagnetic", "kind_of_order_is_decided_in_this_method": false}, "notes_on_the_results": {"notes": ["With the Si on S1, a check fails. It changes the moments of atoms over 5.4 Å away by up to 0.6 μB, so the supercell has left the crystal's magnetic state. So the numbers below are only as calculated, and none counts as a value.", "Its heat of solution on S2 is 0.16 eV, counted from Si (space group Fd-3m). That is for the growth of the host that favours the solute most, with a chemical potential, counted from the element at 0 K, of −1.02 eV for S, in equilibrium with elemental Co and solid CoS from our own calculations. The heat would be 0.20 eV on S2, 0.97 eV on S1, 1.56 eV on Co and 2.79 eV on Rh, in the growth that favours each. At saturation the heat on S2 is 2.12 eV, with chemical potentials, counted from the elements at 0 K, of −1.96 eV for Si and −1.02 eV for S, in equilibrium with elemental Co, solid CoS from our own calculations, solid Rh₁₇S₁₅ from the Materials Project and solid Rh₂Si from the Materials Project. That heat depends on how stable solid CoS really is, for which only a predicted structure was used. The higher the heat at saturation, the less dissolves.", "With the Si on S2, relaxing moves the nearest atoms: 4 Co by 0.05 Å outwards; 1 Rh by 0.01 Å outwards. The Si ends 0.07 Å off the site, and as nearest neighbours has 4 Co at 2.25 Å and 1 Rh at 2.35 Å. By the cell's stress and the host's bulk modulus, each atom of Si would swell the crystal by 4.0 Å³, or 29% of a mean atom's volume. The Si itself has next to no moment. The cell has a net moment of 0.19 μB.", "On S2 the Si would change the volume by +2.4 Å³, and has 4 Co at 2.25 Å and 1 Rh at 2.34 Å. On Rh it would change the volume by +10.4 Å³, and has 6 S at 2.42 Å.", "With the Si on Co, a check fails. It changes the moments of atoms over 5.3 Å away by up to 0.9 μB, so the supercell has left the crystal's magnetic state. That bears only on a much dearer site's figure.", "No site between the atoms was calculated. Each cell was relaxed again after the Si had been pushed 0.3 Å off its place, so that no symmetry could hold it. That relaxation gained 0.09 eV for the lone Si on S2, but a later run or check failed there, so the results above leave that out. A lower form may still have been missed. Zero-point motion and the entropy of vibrations are left out.", "The remaining notes are on the crystal's structure and ground state.", "The magnetic order is undecided, since the lowest states are too close to rank with confidence. DFT often gives a metal weak moments that the real one lacks, so this one's may not be real."]}, "run_times": {"this_property": ["Choice of a supercell: 2 s on 16 vCPUs (AMD EPYC).", "r²SCAN single point, 10 runs (spin-polarised): from 25 s (17 atoms, 600 k-points) to 19 min (68 atoms, 150 k-points) on 16 vCPUs (AMD EPYC), summing to 62 min.", "r²SCAN relaxation in a fixed cell, 16 runs (68 atoms, 3×3×3 k-mesh, spin-polarised): from 56 s (4 steps) to 20 min (7 steps) on 16 vCPUs (AMD EPYC), summing to 87 min.", "Together these used 40 vCPU-hours.", "Its runs, timed or not, include those on the perfect crystal, but not any shared ones behind its elements' energies and its competing phases."]}}